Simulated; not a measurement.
{"formula": "Lu2CuO4", "space_group": "I4/mmm", "property": "electric field gradients and quadrupole couplings", "method": {"name": "r²SCAN+U (U = 3 eV on Cu)", "program": "dft", "known_error": "In our tests on 74 crystals, none a known magnet or with a U, 83 quadrupole couplings lay typically 10% from the measured ones, but small ones can be far off, and in four salts with nearly degenerate d orbitals Fe's Mössbauer splittings were mostly 1.6 to 3 times too large."}, "notes": ["The gradients are for atoms at rest. Vzz is the tensor's principal value of largest size. A coupling is the size of eQVzz/h, for the isotope's tabulated quadrupole moment Q (Stone, IAEA, INDC(NDS)-0833, 2021). A site's number counts its element's sites in the structure's order.", "Spin–orbit coupling is left out, which can move the gradients at and beside Lu. In our tests it moved some heavy elements' by next to nothing, and Bi's in Bi₂Se₃ by over half.", "The gradients are those of the magnetic state, whose order, uneven filling of the orbitals or slight distortion can give a site a gradient or an asymmetry that the structure's symmetry forbids. Where it makes a site's atoms differ, the largest is given. An NQR line leaves out the hyperfine field of that order, which would split it.", "The remaining notes are on the crystal's structure and ground state.", "In our tests on ten oxides and oxychlorides of divalent Cu, the gap in r²SCAN with a U missed measured ones by 0.4 eV on average, and was from 1.0 too narrow to 0.4 too wide.", "r²SCAN+U can choose the wrong magnetic order, or give one to a crystal that really has none."], "caution": "The crystal's structure or ground state is in some doubt; see the notes after the results.", "values": {"sites": {"Lu": {"Vzz_1e21_V_per_m2": 9.52, "asymmetry": 0.0, "isotope": "175Lu", "quadrupole_coupling_size_MHz": 803, "highest_NQR_line_MHz": 172}, "Cu": {"Vzz_1e21_V_per_m2": -3.42, "asymmetry": 0.0, "Vzz_axis": "along c", "isotope": "63Cu", "quadrupole_coupling_size_MHz": 18.2, "highest_NQR_line_MHz": 9.08}, "O1": {"Vzz_1e21_V_per_m2": 9.6, "asymmetry": 0.09, "isotope": "17O", "quadrupole_coupling_size_MHz": 5.94, "highest_NQR_line_MHz": 1.78}, "O2": {"Vzz_1e21_V_per_m2": 0.26, "asymmetry": 0.0, "isotope": "17O", "quadrupole_coupling_size_MHz": 0.16, "highest_NQR_line_MHz": 0.048}}}, "structure": {"cell": {"a": 3.807, "c": 11.34}, "sites": [["Lu", "4e", 0, 0, 0.3481], ["Cu", "2a", 0, 0, 0], ["O", "4c", 0, 0.5, 0], ["O", "4d", 0, 0.5, 0.25]], "relaxed_in": "r²SCAN+U (U = 3 eV on Cu)", "starting_structure": "a calculated one from the Alexandria database"}, "ground_state": {"method": "r²SCAN+U", "program": "dft", "energy_above_hull_meV_per_atom": 84, "magnetic_order": "antiferromagnetic"}, "notes_on_the_results": {"notes": ["By Löwdin's projections, Cu's d orbitals hold 9.33 electrons, and dxy + dx²−y² − (dxz + dyz)/2 − dz² is −0.53, with z along the axis of Vzz. These counts move charge from anions to cations, so they compare only between sites with like neighbours, and to about 0.03 electron. A positive imbalance makes Vzz more positive, but uneven p orbitals, which aren't counted, often outweigh it.", "The remaining notes are on the crystal's structure and ground state.", "The electrons with a U may settle in several states, and this is the lowest that a search found in this cell."]}, "run_times": {"this_property": ["r²SCAN+U single point with electric field gradients (14 atoms, 256 k-points, spin-polarised): 17 s on 16 vCPUs (AMD EPYC).", "r²SCAN+U single point (14 atoms, 256 k-points, spin-polarised): 21 s on 16 vCPUs (AMD EPYC).", "Together these used 10 vCPU-minutes."]}}